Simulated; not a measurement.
{"formula": "MnNi4Ga3", "space_group": "R-3m", "property": "surface energy and work function", "of": {"face": "(1 0 -1 1)", "terminations": ["half a plane of Ga, with Ni at 0.43 Å, Ga at 0.86 Å, Ni at 1.28 Å and Ga at 1.71 Å beneath it as cut", "half a plane of Ga, with Ni at 0.44 Å and Mn at 0.88 Å beneath it as cut"]}, "method": {"name": "r²SCAN on a slab", "program": "dft", "known_error": "In our r²SCAN tests on four faces of Fe and Ni, work functions were 0.25 to 1.0 eV too low, and Fe's mean surface energy matched measurement; other magnets' are untested."}, "notes": ["The slab was started in the crystal's magnetic order, and no other was tried at the face.", "The surface stress is rough: in our test on one face of a metal, it went from 0.8 to 1.9 N/m with the mesh and the thickness.", "The moments are sizes, for each element's outermost atoms, however deep those lie. Each is within a sphere whose radius is about 0.4 of its atom's shortest bond, so a change in that bond at the face changes the value by that alone.", "The cut leaves half of one plane on each side, and a face that ends in a whole plane can have very different values.", "The cut breaks 32.6 Ni–Ga (2.46 to 2.54 Å), 14.5 Ni–Ni (2.82 to 2.88 Å), 10.9 Mn–Ni (2.51 Å), 9.1 Ga–Ga (2.93 Å) and 9.1 Mn–Ga (2.84 Å) bonds per nm², for the two new faces together.", "The slab's two sides differ, so its energy and stress are their means, and any pair of numbers is in the order of the terminations.", "The slab is bare and stoichiometric. A learned potential (PET-OMat) chose its cut and starting positions, from which r²SCAN relaxed it, with its middle held. A reconstruction may have been missed, and no other thickness was tried.", "The remaining notes are on the crystal's structure and ground state.", "r²SCAN can give a metal moments that are too large, or that the real one lacks, and can choose the wrong order."], "structure": {"cell": {"a": 4.072, "c": 20.029}, "sites": [["Mn", "3a", 0, 0, 0], ["Ni", "6c", 0, 0, 0.1276], ["Ni", "6c", 0, 0, 0.3776], ["Ga", "3b", 0, 0, 0.5], ["Ga", "6c", 0, 0, 0.2536]], "relaxed_in": "r²SCAN", "starting_structure": "a calculated one from the Alexandria database", "slab": {"atoms": 48, "thickness_A": 10.4, "surface_cell": {"a": 7.08, "b": 8.14, "gamma": 73.3}}}, "values": {"mean_surface_energy_J_per_m2": 1.86, "work_function_eV": [4.56, 4.29], "mean_tensile_surface_stress_averaged_over_directions_N_per_m": 2.4, "outer_atoms_move_out_from_slab_middle_A": [{"Ga": -0.17}, {"Ga": -0.15}], "moment_within_spheres_of_topmost_atoms_μB": [{"Ni": 0.27, "Mn": 3.59}, {"Ni": 0.18, "Mn": 4.06}], "their_moment_within_spheres_in_the_crystal_μB": [{"Ni": 0.38, "Mn": 3.7}, {"Ni": 0.07, "Mn": 3.7}]}, "ground_state": {"method": "r²SCAN", "program": "dft", "energy_above_hull_meV_per_atom": 26, "magnetic_order": "ferromagnetic"}, "notes_on_the_results": {"notes": ["Another cut of this face gives 1.88 J/m², as the mean of its two sides.", "Another cut of this face gives 1.85 J/m², as the mean of its two sides.", "Another cut of this face gives 1.92 J/m²."]}, "run_times": {"this_property": ["The learned potential PET-OMat, first guess at the structure, which DFT may not use (8 atoms): 9 s on 4 vCPUs (AMD EPYC).", "The learned potential PET-OMat, screening and relaxations of candidate slabs, 3 runs (at most 96 atoms): from 33 s (1 face) to 3.6 min (15 faces) on 16 vCPUs, summing to 4.7 min.", "r²SCAN relaxation in a fixed cell, 8 runs (spin-polarised, cell with vacuum): from 26 s (16 atoms, 81 k-points, 4 steps) to 7.5 min (48 atoms, 30 k-points, 5 steps) on 16 vCPUs, summing to 29 min.", "r²SCAN single point (48 atoms, 70 k-points, spin-polarised, cell with vacuum): 8 s on one H100 GPU.", "r²SCAN single point, 12 runs (spin-polarised): from 40 s (16 atoms, 196 k-points, cell with vacuum) to 21 min (48 atoms, 56 k-points, cell with vacuum) on 16 vCPUs, summing to 57 min.", "Together these used 24 vCPU-hours and 8 s of an H100.", "These runs were for 8 cuts of its faces together."]}}